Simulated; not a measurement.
{"formula": "PdO2", "space_group": "P-3m1", "property": "infrared spectrum", "method": {"name": "r²SCAN+rVV10, from the harmonic vibrations at Γ and the Born charges, with the response to a field in r²SCAN", "program": "dft", "known_error": "In our tests of r²SCAN on 200 measured infrared and Raman lines of 41 crystals, half of the frequencies were within 1.6% and nine in ten within 7%, soft ones worst, but no intensity was compared with a measurement."}, "notes": ["By symmetry, the optical modes are A1g + Eg, seen in Raman spectra alone; and A2u + Eu, seen in infrared spectra alone.", "Only a few kinds of bond are examined in naming a mode's motion, so it may also stretch others.", "The lines are at their harmonic, transverse frequencies. Stability away from Γ wasn't calculated. Intensities are areas, averaged over directions and for a mole of the formula as it's written. A relative one has the largest as 100, and is null where symmetry forbids the line. Brackets give the direction of the field that is absorbed. Only the main shares of the kinetic energy are given.", "The remaining notes are on the crystal's structure and ground state.", "In our tests on compounds of Rh, Ir, Pd, Pt or Au with oxygen or a halogen, the gap in r²SCAN+rVV10 was typically 30 to 50% narrower than HSE06's, which may itself be too wide."], "caution": "The crystal's structure or ground state is in some doubt; see the notes after the results.", "structure": {"cell": {"a": 3.05, "c": 4.14}, "sites": [["Pd", "1a", 0, 0, 0], ["O", "2d", "1/3", "2/3", 0.2338]], "relaxed_in": "r²SCAN+rVV10", "starting_structure": "a calculated one from the Alexandria database"}, "values": {"infrared_active_lines": 2, "strongest_line_cm-1": 540, "its_intensity_km_per_mol": 1980, "total_intensity_km_per_mol": 2013, "highest_polar_longitudinal_frequency_cm-1": 638, "lines": [{"frequency_cm-1": 516, "symmetry": "Eg", "relative_intensity": null, "raman_active": true, "kinetic_energy": "O 100%"}, {"frequency_cm-1": 520, "symmetry": "A1g", "relative_intensity": null, "raman_active": true, "kinetic_energy": "O 100%"}, {"frequency_cm-1": 540, "symmetry": "Eu (⊥ c)", "relative_intensity": 100, "raman_active": false, "kinetic_energy": "O 77%, Pd 23%", "motion": "stretches Pd–O"}, {"frequency_cm-1": 594, "symmetry": "A2u (∥ c)", "relative_intensity": 2, "raman_active": false, "kinetic_energy": "O 77%, Pd 23%"}]}, "ground_state": {"method": "r²SCAN+rVV10", "program": "dft", "energy_above_hull_meV_per_atom": 32, "magnetic_order": "none"}, "notes_on_the_results": {"notes": ["The Born charges, as means over directions and each element's atoms, are 3.64 for Pd and −1.82 for O. A line's dipole needn't follow from the mean Born charges, since their principal values run from 0.91 to 5.00 for Pd and from −2.50 to −0.46 for O.", "The remaining notes are on the crystal's structure and ground state.", "The crystal lies 32 meV per atom above another structure of this formula, one built by analogy with a form of PtO₂, in space group Pnnm."]}, "run_times": {"this_property": ["r²SCAN+rVV10 finite-difference Γ-point phonons with their ground state (3 atoms, 525 k-points): 21 s on 4 vCPUs (Intel Xeon).", "r²SCAN DFPT permittivity and Born charges with their ground state (3 atoms, 525 k-points, further k-points of its own for the field's response): 22 s on 4 vCPUs (Intel Xeon).", "Together these used 2.9 vCPU-minutes."]}}